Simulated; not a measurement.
{"material": "amorphous SiO₂/largely crystalline HfO₂ with an oxide layer of 75% Sn and 25% Ag", "family": "dipole layers between amorphous silica and largely crystalline hafnia", "design": {"dopant": "Sn", "codopant": "Ag", "share": 25}, "added_cations_1e14_per_cm2": {"Ag": 1.81, "Sn": 5.44}, "method": "Learned potentials made this structure. NEP89 quenched the two films, and PET-MAD relaxed them, and then, with every mass set to 25 u, melted the middle of the stack at 5000 K, held it at 3200 K for 4.5 ps, cooled it to 1400 K in 9 ps and then to 100 K, and relaxed it. r²SCAN at 500 eV (PAW, Γ point, dipole correction) then relaxed it for up to 12 steps, towards 0.12 eV/Å. Atoms tagged 0 stayed where the potentials put them, and those tagged 2 moved as one body. The undoped stacks' and crystalline oxides' values were calculated beforehand in the DFT code, with the same PAW files. A threshold shift is the vacuum step of a blank, which is the same stack with a layer of HfO₂, less this stack's.", "check_against_measurements": "This method missed its check: for six elements, differences between mean shifts were 0.32 V off, where 0.25 was allowed and predicting no change gives 0.44. That supports a large change's direction, and not its size. The other quantities are unchecked. No measured shift was compared for Ag. No measured shift was compared for Sn.", "limits": "There is no silicon channel, gate metal or fixed charge, and the layer was put at the interface by hand. The potentials have no explicit long-range electrostatics. PET-MAD's energies favour large dipoles more than r²SCAN's do, so it probably exaggerates differences between layers. The slab's free faces can set its gap. The melt's height is fixed by an assumed volume for each oxide, which the added thickness mostly repeats.", "note": "This is one small glass. Its step scatters from glass to glass by 0.6 to 1.2 V, depending on the layer, so only the mean of many is a prediction. A state's shares are as the DFT code divides it among the atoms, and another division would give other shares.", "zero_of_the_shifts": "The blank only adds HfO₂ to HfO₂, which should shift nothing, yet its vacuum step lies 0.26 ± 0.05 V from that of the stack with no layer, for an unknown cause. So the zero of these shifts is unsure by about that much, and those from the blank were mostly more negative than the measured ones. This layer's mean shift is negative from the blank and positive from the stack with no layer, so the calculation doesn't show which way it moves a threshold.", "threshold_shift_of_all_cells_V": {"mean": -0.268, "standard_error": 0.071, "cells": 116, "mean_from_the_stack_with_no_layer": 0.018}, "r2SCAN": {"vacuum_step_hafnia_less_silica_eV": -0.457, "slab_gap_eV": 2.332, "highest_filled_state_shares": {"O": 0.35, "Si": 0.01, "Hf": 0.02, "Sn": 0.0, "Ag": 0.61}, "lowest_empty_state_shares": {"O": 0.58, "Si": 0.05, "Hf": 0.02, "Sn": 0.28, "Ag": 0.07}, "threshold_shift_V": -0.882, "largest_force_left_eV_per_angstrom": 0.108, "dopants": {"Ag": {"effective_coordination_number": 3.29, "oxygen_bond_angstrom": 2.422, "share_of_its_oxygens_on_Si": 0.75, "share_of_its_oxygens_on_Hf": 0.5}, "Sn": {"effective_coordination_number": 4.87, "oxygen_bond_angstrom": 2.018, "share_of_its_oxygens_on_Si": 0.48, "share_of_its_oxygens_on_Hf": 0.38}}, "Si_O_Si_bridges": 41, "oxygens_on_one_Si": 14, "O_O_bonds": 0}, "structure_from_the_learned_potentials": {"cell_angstrom": [10.5, 10.5, 30.0], "elements": "O Si O O O O Si O O O Si O O O Si O O Si O Si O Si O O O Si O Si Si O Si Si O O O O Si O O O O O Si O O O O O Si Si Si Si O O O O O O O O Si O O Si Si Si O O Si O Si O Hf O O O Hf Hf Hf O O O Hf Hf O O O Hf Hf O O Hf O O O O Hf O O Hf Hf Hf O O O O O O Hf O Hf O O O O O Hf O Hf Hf O Hf O Hf O O O O O O Hf O Hf O O O O O Hf Hf O O O O O Sn O Sn Ag O O O Sn Sn O Sn O O O O O O O Sn Ag", "tags": "101011110110010110111010100010111101110000100001001010100100000101101100222222211122122112121111122112221122211121212121212121212211221212111211111111111111111111111", "positions_angstrom": [[6.162, 9.895, 15.354], [9.276, 6.598, 9.185], [9.197, 7.87, 18.634], [2.996, 5.014, 5.468], [7.65, 2.378, 11.703], [6.711, 7.106, 12.21], [8.627, 3.476, 12.4], [4.783, 1.256, 13.642], [1.563, 6.036, 7.199], [8.772, 6.407, 10.68], [10.444, 0.178, 11.207], [9.256, 2.443, 7.752], [2.486, 1.594, 9.192], [1.251, 0.904, 18.483], [8.118, 1.306, 7.641], [0.107, 9.879, 12.595], [3.51, 5.4, 11.343], [5.619, 5.34, 8.739], [1.156, 10.038, 10.26], [2.612, 0.287, 10.137], [8.852, 0.174, 10.806], [3.418, 9.474, 7.722], [4.029, 0.674, 18.85], [8.483, 7.932, 8.666], [4.311, 7.315, 13.401], [4.455, 5.193, 6.171], [5.246, 6.572, 5.808], [1.819, 4.564, 6.535], [5.74, 6.512, 13.393], [4.248, 5.209, 7.829], [9.57, 8.023, 17.068], [0.476, 3.257, 10.651], [2.26, 5.429, 16.359], [9.565, 3.842, 11.124], [0.328, 7.123, 9.131], [1.412, 6.754, 11.945], [9.745, 2.257, 15.225], [1.522, 3.988, 11.614], [0.644, 3.569, 9.039], [4.739, 2.2, 7.885], [10.146, 8.079, 6.757], [4.772, 8.794, 7.146], [8.201, 6.442, 12.18], [6.522, 4.073, 8.22], [7.016, 1.912, 6.607], [3.622, 9.763, 9.325], [6.17, 6.789, 8.267], [6.025, 0.569, 11.254], [5.922, 2.996, 7.129], [5.887, 7.631, 6.893], [7.476, 1.101, 10.69], [8.675, 8.676, 7.241], [0.149, 9.209, 16.866], [8.685, 10.321, 7.29], [0.454, 1.718, 11.158], [0.257, 4.085, 6.432], [2.465, 3.141, 7.056], [9.179, 7.242, 13.174], [2.119, 8.528, 7.575], [7.323, 1.287, 9.056], [10.026, 3.853, 7.886], [3.101, 0.407, 6.989], [5.366, 3.873, 5.869], [4.845, 4.494, 11.565], [0.922, 7.451, 7.638], [4.776, 1.328, 12.051], [5.416, 4.943, 13.004], [9.201, 5.213, 8.286], [2.153, 5.334, 12.228], [5.684, 5.127, 10.321], [3.167, 1.871, 7.737], [7.318, 8.254, 6.403], [9.698, 2.439, 23.003], [8.343, 9.443, 24.463], [3.092, 5.939, 24.473], [8.343, 5.938, 24.464], [9.711, 5.938, 22.996], [7.041, 4.186, 24.102], [9.711, 9.44, 22.994], [9.55, 6.011, 20.958], [4.12, 9.488, 20.979], [8.836, 0.804, 18.373], [1.796, 7.688, 24.103], [7.048, 7.689, 24.094], [6.505, 6.604, 14.789], [8.284, 0.703, 22.513], [5.893, 2.441, 24.531], [10.387, 2.423, 18.563], [8.491, 7.719, 20.429], [3.035, 4.181, 22.522], [4.204, 7.561, 16.29], [1.788, 0.691, 24.11], [0.899, 2.246, 15.089], [9.563, 9.486, 20.904], [1.979, 9.419, 19.827], [4.627, 7.703, 19.149], [5.431, 9.671, 19.48], [0.64, 2.439, 24.532], [5.564, 4.186, 22.718], [5.32, 2.385, 18.74], [2.9, 4.106, 20.42], [4.458, 5.939, 23.0], [0.315, 4.186, 22.72], [5.903, 5.944, 24.523], [1.541, 2.59, 20.34], [9.21, 2.396, 20.555], [3.047, 7.691, 22.518], [5.562, 0.693, 22.718], [4.446, 2.44, 23.009], [1.777, 5.752, 19.95], [2.626, 0.824, 20.318], [4.202, 5.842, 20.872], [5.904, 9.438, 24.524], [6.419, 1.053, 19.808], [5.573, 7.691, 22.706], [6.418, 9.315, 17.786], [7.041, 0.692, 24.102], [6.725, 3.821, 19.26], [4.458, 9.441, 23.002], [1.866, 9.606, 17.674], [3.084, 2.442, 24.491], [2.895, 7.599, 20.175], [8.285, 4.18, 22.514], [8.401, 4.42, 20.337], [0.651, 5.942, 24.527], [8.265, 8.556, 16.231], [3.092, 9.442, 24.474], [1.421, 3.643, 17.82], [0.314, 0.693, 22.719], [3.033, 0.703, 22.523], [5.55, 5.761, 19.135], [4.685, 2.887, 11.508], [1.79, 4.186, 24.109], [8.335, 2.441, 24.482], [6.143, 1.538, 17.004], [0.325, 7.69, 22.71], [6.492, 6.313, 17.504], [8.298, 7.691, 22.509], [8.292, 0.488, 20.338], [0.953, 5.713, 18.015], [7.078, 9.216, 20.5], [0.65, 9.436, 24.526], [4.186, 4.173, 18.788], [10.123, 6.531, 16.714], [1.959, 7.526, 18.222], [4.676, 0.785, 15.595], [9.802, 4.446, 18.909], [0.433, 8.028, 13.113], [3.813, 8.134, 11.315], [4.164, 2.418, 20.787], [3.153, 10.256, 16.325], [3.934, 2.606, 16.179], [6.171, 7.913, 16.268], [3.028, 6.762, 14.975], [9.483, 3.019, 16.656], [2.203, 3.445, 15.96], [2.427, 5.124, 13.825], [1.566, 8.033, 14.661], [8.009, 4.925, 12.731], [9.243, 2.95, 13.803], [8.956, 0.844, 15.331], [7.122, 6.135, 20.306], [3.394, 0.566, 11.523], [7.687, 0.118, 16.685], [8.091, 4.905, 16.73]]}, "structure_after_r2SCAN": {"cell_angstrom": [10.5, 10.5, 30.0], "elements": "O Si O O O O Si O O O Si O O O Si O O Si O Si O Si O O O Si O Si Si O Si Si O O O O Si O O O O O Si O O O O O Si Si Si Si O O O O O O O O Si O O Si Si Si O O Si O Si O Hf O O O Hf Hf Hf O O O Hf Hf O O O Hf Hf O O Hf O O O O Hf O O Hf Hf Hf O O O O O O Hf O Hf O O O O O Hf O Hf Hf O Hf O Hf O O O O O O Hf O Hf O O O O O Hf Hf O O O O O Sn O Sn Ag O O O Sn Sn O Sn O O O O O O O Sn Ag", "tags": "101011110110010110111010100010111101110000100001001010100100000101101100222222211122122112121111122112221122211121212121212121212211221212111211111111111111111111111", "positions_angstrom": [[6.034, 10.133, 15.046], [9.276, 6.598, 9.185], [9.096, 8.028, 18.241], [2.996, 5.014, 5.468], [7.548, 2.457, 11.641], [6.583, 7.182, 12.025], [8.532, 3.593, 12.252], [4.676, 1.58, 13.527], [1.563, 6.036, 7.199], [8.762, 6.458, 10.668], [10.385, 0.225, 11.195], [9.256, 2.443, 7.752], [2.486, 1.594, 9.192], [1.077, 1.225, 18.098], [8.118, 1.306, 7.641], [0.055, 9.932, 12.572], [3.348, 5.439, 11.233], [5.619, 5.34, 8.739], [1.098, 10.078, 10.234], [2.57, 0.285, 10.127], [8.784, 0.218, 10.832], [3.418, 9.474, 7.722], [3.834, 0.964, 18.445], [8.483, 7.932, 8.666], [4.186, 7.409, 13.189], [4.455, 5.193, 6.171], [5.246, 6.572, 5.808], [1.819, 4.564, 6.535], [5.609, 6.604, 13.215], [4.248, 5.209, 7.829], [9.429, 8.269, 16.674], [0.398, 3.296, 10.64], [2.177, 5.71, 16.225], [9.448, 3.892, 10.946], [0.328, 7.123, 9.131], [1.224, 6.762, 11.951], [9.731, 2.471, 15.015], [1.38, 4.021, 11.662], [0.644, 3.569, 9.039], [4.739, 2.2, 7.885], [10.146, 8.079, 6.757], [4.772, 8.794, 7.146], [8.076, 6.539, 12.108], [6.522, 4.073, 8.22], [7.016, 1.912, 6.607], [3.622, 9.763, 9.325], [6.17, 6.789, 8.267], [5.944, 0.636, 11.22], [5.922, 2.996, 7.129], [5.887, 7.631, 6.893], [7.415, 1.139, 10.689], [8.675, 8.676, 7.241], [-0.052, 9.505, 16.48], [8.685, 10.321, 7.29], [0.377, 1.762, 11.136], [0.257, 4.085, 6.432], [2.465, 3.141, 7.056], [8.998, 7.369, 13.128], [2.119, 8.528, 7.575], [7.323, 1.287, 9.056], [10.026, 3.853, 7.886], [3.101, 0.407, 6.989], [5.366, 3.873, 5.869], [4.692, 4.55, 11.483], [0.922, 7.451, 7.638], [4.686, 1.44, 11.952], [5.266, 5.023, 12.909], [9.201, 5.213, 8.286], [2.035, 5.384, 12.198], [5.613, 5.182, 10.309], [3.167, 1.871, 7.737], [7.318, 8.254, 6.403], [9.455, 2.765, 22.595], [8.1, 9.769, 24.056], [2.849, 6.265, 24.065], [8.1, 6.264, 24.057], [9.468, 6.264, 22.588], [6.798, 4.512, 23.694], [9.467, 9.766, 22.586], [9.311, 6.343, 20.552], [3.89, 9.828, 20.572], [8.682, 1.086, 18.052], [1.553, 8.014, 23.695], [6.805, 8.015, 23.686], [6.396, 6.75, 14.582], [8.041, 1.029, 22.105], [5.65, 2.767, 24.123], [10.211, 2.715, 18.323], [8.264, 8.04, 20.025], [2.791, 4.507, 22.114], [4.157, 7.848, 16.046], [1.545, 1.017, 23.702], [0.886, 2.492, 14.938], [9.324, 9.795, 20.488], [1.739, 9.737, 19.46], [4.423, 8.024, 18.791], [5.231, 9.989, 19.096], [0.397, 2.765, 24.125], [5.32, 4.512, 22.31], [5.078, 2.718, 18.318], [2.653, 4.422, 20.009], [4.215, 6.265, 22.593], [0.072, 4.512, 22.312], [5.66, 6.27, 24.115], [1.3, 2.868, 20.02], [8.987, 2.725, 20.202], [2.804, 8.017, 22.111], [5.319, 1.019, 22.31], [4.203, 2.766, 22.602], [1.538, 6.092, 19.622], [2.43, 1.122, 19.936], [3.966, 6.151, 20.474], [5.661, 9.763, 24.116], [6.193, 1.376, 19.41], [5.33, 8.017, 22.299], [6.351, 9.598, 17.482], [6.798, 1.018, 23.694], [6.496, 4.144, 18.865], [4.215, 9.767, 22.594], [1.647, 9.906, 17.314], [2.841, 2.768, 24.083], [2.679, 7.926, 19.806], [8.042, 4.506, 22.106], [8.151, 4.75, 19.953], [0.408, 6.268, 24.119], [8.131, 8.813, 15.847], [2.849, 9.768, 24.067], [1.263, 3.98, 17.63], [0.071, 1.019, 22.311], [2.79, 1.029, 22.116], [5.335, 6.08, 18.776], [4.557, 2.955, 11.32], [1.547, 4.512, 23.701], [8.092, 2.767, 24.074], [6.054, 1.796, 16.662], [0.082, 8.016, 22.302], [6.414, 6.628, 17.228], [8.055, 8.017, 22.101], [8.034, 0.813, 19.978], [0.696, 6.038, 17.721], [6.848, 9.538, 20.15], [0.407, 9.762, 24.118], [3.966, 4.513, 18.403], [10.003, 6.811, 16.232], [1.745, 7.853, 17.867], [4.553, 1.003, 15.416], [9.562, 4.772, 18.536], [0.281, 8.08, 13.101], [3.834, 8.149, 11.099], [3.934, 2.744, 20.359], [2.975, 10.492, 15.966], [3.834, 2.833, 16.146], [6.11, 8.188, 15.969], [2.968, 6.962, 14.834], [9.388, 3.273, 16.388], [2.139, 3.73, 15.818], [2.412, 5.199, 13.778], [1.524, 8.23, 14.536], [7.867, 5.01, 12.604], [9.285, 3.152, 13.59], [8.909, 1.074, 15.058], [6.879, 6.455, 19.972], [3.331, 0.6, 11.506], [7.588, 0.389, 16.366], [7.946, 5.142, 16.369]]}, "run_times": ["melt and quench of 2 cells with the learned potential PET-MAD, 64 runs (165 atoms): 2,189 to 5,012 s each on 4 vCPUs (AMD EPYC, Intel Xeon).", "r²SCAN relaxation, 127 runs (165 atoms): 136 to 1,533 s each on 16 vCPUs (AMD EPYC, Intel Xeon).", "HSE06 single point, 4 runs (165 atoms): 758 to 1,166 s each on 16 vCPUs (Intel Xeon)."]}